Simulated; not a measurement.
{"formula": "LaFe4Al8", "space_group": "I4/mmm", "property": "relaxed structure and formation energy", "method": {"name": "r²SCAN", "program": "dft", "known_error": "On magnetic metals in our tests, it missed measured formation enthalpies by 0.08 eV per atom and volumes by 2% on average."}, "notes": ["A learned potential took the relaxation's first steps, and DFT finished it. No distortion of lower symmetry was looked for, except any that an order of spins or orbitals brings, so the crystal may be unstable against one.", "The hull is built from a list of measured and predicted phases of these elements, in the same method. Most of those were relaxed by a learned potential and then loosely by DFT, which in a few left the potential's cell as it was.", "In our tests the cohesive energies of 22 transition metals missed by 0.4 eV per atom on average, and a compound carries its elements' errors in proportion.", "The states at the Fermi level are averaged over about 0.1 eV.", "A label such as Al1 counts that element's sites, in the structure's order.", "The formation energy is relative to double hcp La, ferromagnetic bcc Fe and fcc Al.", "Our list of phases has no other structure of this formula, so none was compared.", "r²SCAN puts the magnetic metals Cr, Fe and Co too low in energy beside many of their compounds, so one that has been made can seem unstable, most of all where that element is among its competing phases. In our tests, the formation energies of CoSb, Co₂P, Zr₂Co, HfCo₂, FeGe, FeSi and Cr₃Si lay about 0.1 to 0.2 eV per atom above measured ones, but those of Pt's alloys with Cr or Fe (CrPt₃, FePt, FePt₃ and Fe₃Pt) lay about as far below.", "r²SCAN can give a metal moments that are too large, or that the real one lacks, and can choose the wrong order."], "values": {"formation_energy_eV_per_atom": -0.335, "energy_above_hull_meV_per_atom": 0, "cohesive_energy_eV_per_atom": 4.28, "band_gap_eV": 0.0, "states_at_fermi_level_per_eV_per_atom": 0.49, "unenhanced_sommerfeld_coefficient_mJ_per_K2_per_mol_of_atoms": 1.15, "density_g_per_cm3": 4.83, "volume_Å3_per_atom": 15.28, "magnetic_order": "antiferromagnetic", "kind_of_order_is_decided_in_this_method": true, "net_moment_μB_per_formula_unit": 0.0, "dimensions_of_bonding": 3, "is_polar": false, "nearest_neighbours_Å": {"Fe–Fe": 2.51, "Fe–Al": 2.56, "La–Al": 3.09}, "neighbours": {"La": "12 Al (4 at 3.09 and 8 at 3.23 Å) and 8 Fe at 3.39 Å", "Fe": "2 Fe at 2.51 Å, 8 Al (4 at 2.56 and 4 at 2.70 Å) and 2 La at 3.39 Å [icosahedron]", "Al1": "4 Fe at 2.70 Å, 9 Al (5 at 2.72 to 2.77 and 4 at 3.16 Å) and 1 La at 3.09 Å", "Al2": "4 Fe at 2.56 Å, 6 Al (2 at 2.72, 2 at 2.77 and 2 at 2.88 Å) and 2 La at 3.23 Å [distorted icosahedron]"}, "lowest_mixture_of_other_formulas": [{"formula": "LaFe2Al8", "space_group": "Pbam", "share_of_atoms": 0.677, "formation_energy_eV_per_atom": -0.352, "structure_is_from": "the Materials Project"}, {"formula": "Fe2Al", "space_group": "P-3m1", "share_of_atoms": 0.277, "formation_energy_eV_per_atom": -0.227, "structure_is_from": "Alexandria"}, {"formula": "LaAl2", "space_group": "Fd-3m", "share_of_atoms": 0.046, "formation_energy_eV_per_atom": -0.541, "structure_is_from": "the Materials Project"}], "energy_above_that_mixture_meV_per_atom": -10}, "structure": {"cell": {"a": 8.9, "c": 5.014}, "sites": [["La", "2a", 0, 0, 0], ["Fe", "8f", 0.25, 0.25, 0.25], ["Al", "8i", 0.3468, 0, 0], ["Al", "8j", 0.2712, 0.5, 0]], "relaxed_in": "r²SCAN", "before_relaxation": {"source": "a calculated one from the Materials Project", "space_group": "I4/mmm", "cell": {"a": 8.873, "c": 5.005}, "sites": [["La", "2a", 0, 0, 0], ["Fe", "8f", 0.25, 0.25, 0.25], ["Al", "8i", 0.3458, 0, 0], ["Al", "8j", 0.2713, 0.5, 0]]}}, "notes_on_the_results": {"notes": ["The relaxed crystal is itself among the listed phases, one from the Materials Project, and the Materials Project or the COD lists a sample in its space group."]}, "run_times": {"relaxation_and_ground_state": ["r²SCAN single point, 5 runs (13 atoms): from 6 s (256 k-points, light settings) to 19 s (256 k-points, spin-polarised, light settings) on 4 vCPUs (AMD EPYC), summing to 74 s.", "r²SCAN single point, 17 runs (spin-polarised): from 7 s (13 atoms, 256 k-points, light settings) to 76 s (26 atoms, 128 k-points, light settings) on 16 vCPUs, summing to 8.6 min.", "r²SCAN relaxation, 2 runs (spin-polarised): 54 s (13 atoms, 180 k-points, 5 steps) and 1.7 min (26 atoms, 90 k-points, 4 steps) on 16 vCPUs (AMD EPYC).", "r²SCAN single point with band energies (26 atoms, 250 k-points, bands at 128 k-points, spin-polarised): 46 s on 16 vCPUs (AMD EPYC).", "Together these used 3.3 vCPU-hours."]}}